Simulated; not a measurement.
{"material": "amorphous Si₇₆N₂₄ at 2.615 g/cm³", "nominal_atomic_percent": {"N": 24.0, "Si": 76.0}, "how_its_cells_were_made": "Learned potentials (NEPs) cooled 6 melts of about 100 atoms (starting temperature 2800 to 3300 K) at 5 to 320 K/ps, at the stated density. Of several coolings of each, the amorphous one of lowest energy was annealed by the learned potential PET-MAD. The amorphous ones were 6 from NEP89. VASP, in r²SCAN+rVV10 without spin, then relaxed each glass's atoms at 0 K. Springs hindered gas molecules from forming while it was hot. The density is an input. So fast a quench leaves far more dangling bonds than a real film has, and the composition may really crystallise or unmix.", "cell": "Number 5 of 6. One cell's values scatter about the glass's.", "atoms_in_the_cell": {"N": 24, "Si": 76}, "structure": {"method": "A learned potential's quench, last relaxed in r²SCAN+rVV10 by our DFT code.", "cubic_cell_side_angstrom": 11.62, "positions_angstrom": {"N": [[5.39, 5.56, 1.12], [9.3, 6.17, 4.25], [8.26, 5.66, 1.41], [3.68, 11.57, 10.39], [7.38, 4.69, 10.62], [11.15, 5.72, 0.8], [9.73, 3.47, 0.17], [3.39, 10.09, 7.9], [6.63, 7.36, 11.18], [6.66, 5.5, 3.77], [1.05, 6.72, 10.22], [2.87, 5.01, 8.78], [10.97, 4.4, 5.51], [9.87, 4.05, 2.84], [3.71, 7.19, 11.22], [2.43, 5.32, 1.42], [2.22, 9.29, 10.35], [9.24, 6.72, 7.26], [1.42, 7.8, 1.15], [0.32, 5.63, 7.72], [5.14, 9.31, 9.99], [0.42, 5.99, 3.37], [10.06, 5.35, 9.76], [2.74, 7.16, 7.69]], "Si": [[11.03, 6.41, 10.81], [3.82, 0.02, 0.53], [2.09, 7.79, 11.15], [8.61, 2.85, 3.28], [9.77, 4.75, 1.29], [8.26, 2.07, 9.23], [1.52, 11.22, 1.18], [6.62, 3.91, 9.22], [2.23, 0.87, 9.88], [6.11, 0.43, 3.88], [5.52, 1.64, 0.37], [3.63, 10.03, 9.66], [2.48, 3.55, 1.69], [4.3, 11.44, 7.02], [4.6, 8.36, 5.28], [8.41, 9.11, 4.98], [0.95, 6.19, 1.72], [4.84, 2.62, 9.87], [10.63, 5.09, 3.99], [1.62, 6.21, 8.68], [9.2, 11.28, 4.89], [4.14, 4.32, 5.48], [9.8, 9.33, 1.7], [10.22, 5.46, 8.03], [9.94, 3.55, 6.69], [2.23, 1.59, 4.6], [11.38, 1.82, 7.51], [9.6, 7.24, 5.6], [5.12, 8.19, 11.32], [1.03, 10.59, 10.58], [2.91, 8.66, 6.84], [8.99, 4.04, 10.35], [1.71, 10.72, 7.14], [10.39, 1.07, 9.53], [7.8, 8.21, 10.16], [9.54, 0.77, 2.86], [6.44, 4.72, 5.37], [3.96, 0.0, 4.63], [0.93, 2.87, 3.23], [6.75, 10.45, 2.32], [7.91, 8.55, 2.83], [4.81, 9.72, 1.45], [7.4, 0.78, 5.83], [1.87, 2.66, 6.68], [11.39, 9.51, 7.55], [4.24, 3.26, 3.2], [0.05, 8.15, 5.55], [0.0, 1.2, 1.95], [11.5, 9.52, 3.6], [10.88, 11.49, 6.39], [3.46, 1.72, 8.1], [10.58, 10.22, 9.67], [11.0, 2.27, 11.55], [3.68, 9.56, 3.47], [7.71, 7.31, 7.93], [5.18, 5.33, 2.84], [3.24, 4.18, 10.25], [1.66, 9.14, 2.28], [3.81, 6.4, 4.36], [9.9, 8.47, 11.11], [8.0, 3.0, 5.56], [6.93, 5.79, 0.27], [8.55, 11.27, 1.13], [0.98, 11.26, 4.87], [6.64, 8.87, 6.41], [6.51, 10.95, 7.46], [7.35, 0.59, 10.94], [3.79, 5.63, 0.34], [8.01, 6.29, 3.08], [6.67, 10.24, 9.73], [1.49, 6.44, 4.71], [6.31, 2.35, 2.52], [3.85, 5.72, 7.54], [0.88, 4.8, 6.25], [1.69, 2.77, 11.19], [6.21, 5.59, 7.57]]}}, "density": {"method": "It's an input.", "g_per_cm3": 2.62}, "pressure": {"method": "The static pressure at that density, in r²SCAN+rVV10 by our DFT code.", "known_error": "It was within 1.5 GPa of VASP's in 19 films. It depends on the quench, and isn't a prediction of a deposited film's stress.", "gpa": 1.4}, "thermal_conductivity": {"method": "Calculated by the harmonic theory of Allen and Feldman, in r²SCAN+rVV10 without spin, by our plane-wave PAW DFT code. That relaxed the cell's atoms again at its volume, to 0.003 eV/Å, and found its force constants by perturbation theory, at 500 eV and the k-point (¼, ¼, ¼). They were interpolated to 4×4×4 wavevectors. The long-ranged forces of the Born charges are left out in this cell, where the filled and empty levels at that k-point, which may be a defect's, lie within 0.5 eV, and the levels there are smeared by 0.05 eV. A mode's diffusivity sums its couplings to the others by the heat flux, and we gave that sum's delta function a Gaussian's standard deviation of 1.3 meV, which is four spacings of the lower half of the modes. The modes have Bose–Einstein statistics, and the structure is frozen at every temperature. Anharmonicity, the long free paths of sound waves, any electrons' heat and a film's interfaces are left out.", "known_error": "It failed its check, and can read far too low. For 17 films of silicon nitride, silicon and carbon at room temperature, it gave a median 0.7 of the measured value, and 0.4 to 1.0 for eight in ten. It told them apart no better than one constant does. Hydrogenated silicon came out at a third of the measured value, and a bulk diamond-like carbon at under a tenth. Three carbon films read 0.8 to 1.5 at room temperature, and 0.4 to 0.9 at 100 K.", "cautions": ["Some of these results are doubtful; see the notes after them."], "at_300_k_w_per_m_k": 0.831, "along_x_y_and_z_at_300_k_w_per_m_k": [0.899, 0.739, 0.854], "by_temperature_w_per_m_k": {"100 K": 0.43, "150 K": 0.606, "200 K": 0.716, "250 K": 0.785, "300 K": 0.831, "400 K": 0.883, "500 K": 0.911, "600 K": 0.927}, "notes_on_the_results": {"cautions": ["In this cell, halving or doubling the Gaussian changes the value at 100 K by 16%."]}}, "run_times": ["r²SCAN+rVV10 relaxation, perturbation theory and Allen–Feldman sums in our DFT code (100 atoms): 441 s on 16 vCPUs (AMD EPYC)."]}